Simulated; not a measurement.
{"formula": "Cs2NaFeF6", "space_group": "R-3m", "property": "lattice thermal conductivity", "of": {"temperature_K": 300}, "method": {"name": "the phonons' Boltzmann equation with three-phonon, four-phonon and isotope scattering but none by spins, and wave-like tunnelling between branches, on forces from r²SCAN+U", "program": "The DFT code, phono3py 4.13 and FourPhonon 1.3, with our own scripts for the force constants", "known_error": "In our test of r²SCAN near 300 K on 7 crystals with such strongly damped phonons, it was typically a factor of 1.4 from the measured value, and mostly too low. None of those was a metal or a magnet, or held hydrogen."}, "notes": ["The conductivity is a mean over directions, for the perfect lattice as it is at 0 K, whether or not that survives to this temperature.", "The force constants were fitted to the forces in 70 randomly displaced supercells, with Born charges found by perturbation theory with PBEsol+U, on the crystal as relaxed in that, with a U of 3.5 eV on Fe.", "The forces are those of the ferrimagnetic state that was calculated, at 0 K. Heat that the spins carry is left out, and so is their scattering of phonons. That scattering would lower the lattice's part, above all where the spins are disordered. In our test at 300 K, MnF₂, MnO and MnTe, and NiO and Fe₂O₃ with a U, came out at 0.7 to 1.4 times their measured conductivities, but Cr₂O₃ at 3.4 times.", "The strongest bonds set the cubic forces' share, which says little of a loosely held atom.", "The carriers' medians are weighted by the heat that each mode carries, and that of the free path needn't be the product of the other two. These medians follow whichever modes still carry the heat, so more scattering can raise them.", "Branches are counted from the lowest at each wavevector.", "The phonons' mesh has 441 wavevectors, and a listed mode's share of the heat is that of all its equivalent wavevectors together. The modes nearest Γ also stand for the longer waves that the mesh misses, so their shares, and those of the lowest frequencies, depend on the mesh.", "Tunnelling between branches is in the conductivity, and is left out of the shares of the heat and of the medians.", "An element's sites are numbered in the order in which the structure lists them.", "The heat capacity and the diffusivity too are the vibrations' alone.", "Wavevectors q are in the reciprocal axes of the conventional cell.", "The remaining notes are on the crystal's structure and ground state.", "In our tests on five chlorides and bromides, the gap in r²SCAN with a U was up to 1.5 eV too narrow. We have tested no fluoride, whose gap may be several eV too narrow.", "r²SCAN+U can choose the wrong magnetic order, or give one to a crystal that really has none."], "caution": "Some of these results are doubtful; see the notes after them.", "values": {"conductivity_W_per_m_K": 1.1, "conductivity_by_axis_W_per_m_K": {"a": 1.1, "b": 1.1, "c": 1.0}, "isotopically_pure_conductivity_W_per_m_K": 1.1, "conductivity_in_100_nm_grains_W_per_m_K": 0.91, "conductivity_by_axis_within_one_100_nm_grain_W_per_m_K": {"a": 0.95, "b": 0.95, "c": 0.83}, "frequency_below_which_heat_is_carried_in_100_nm_grains_cm-1": {"50%": 36, "90%": 112}, "percent_of_heat_by_the_lowest_three_branches_in_100_nm_grains": 72, "lattice_thermal_diffusivity_mm2_per_s": 0.5, "isochoric_heat_capacity_MJ_per_m3_K": 2.15, "heat_carriers": {"median_free_path_nm": 19, "median_speed_km_per_s": 1.9, "median_lifetime_ps": 7.9, "percent_of_heat_capacity_that_carries_half_the_heat": 0.51}, "frequency_below_which_heat_is_carried_cm-1": {"50%": 34, "90%": 87}, "percent_of_heat_by_frequency_cm-1": {"0 to 25": 28, "25 to 50": 51, "50 to 75": 9, "75 to 100": 4, "100 to 125": 2, "125 to 150": 0, "150 to 175": 0, "175 to 200": 1, "200 to 225": 0, "225 to 250": 1, "over 250": 5}, "percent_of_heat_by_branch": {"1": 24, "2": 25, "3": 28, "4": 3, "5": 2, "6": 0, "7 to 60": 17}, "modes_that_carry_the_most_heat": [{"branch": 3, "at": "q = (1/7, 0, 0)", "equivalent_wavevectors": 6, "frequency_cm-1": 33, "speed_km_per_s": 3.5, "lifetime_ps": 13, "percent_of_heat": 6.6}, {"branch": 3, "at": "q = (0, 1/7, 1/3)", "equivalent_wavevectors": 6, "frequency_cm-1": 36, "speed_km_per_s": 3.5, "lifetime_ps": 11, "percent_of_heat": 4.7}, {"branch": 3, "at": "q = (1/7, 0, 1/3)", "equivalent_wavevectors": 6, "frequency_cm-1": 34, "speed_km_per_s": 3.3, "lifetime_ps": 11, "percent_of_heat": 4.4}, {"branch": 3, "at": "q = (0, 0, 1/3)", "equivalent_wavevectors": 2, "frequency_cm-1": 14, "speed_km_per_s": 3.9, "lifetime_ps": 55, "percent_of_heat": 3.8}, {"branch": 1, "at": "q = (1/7, 0, 0)", "equivalent_wavevectors": 6, "frequency_cm-1": 18, "speed_km_per_s": 2.0, "lifetime_ps": 19, "percent_of_heat": 3.2}, {"branch": 1, "at": "q = (1/7, 0, 1/3)", "equivalent_wavevectors": 6, "frequency_cm-1": 20, "speed_km_per_s": 2.1, "lifetime_ps": 18, "percent_of_heat": 2.8}, {"branch": 2, "at": "q = (0, 1/7, 1/3)", "equivalent_wavevectors": 6, "frequency_cm-1": 19, "speed_km_per_s": 1.9, "lifetime_ps": 20, "percent_of_heat": 2.7}, {"branch": 2, "at": "q = (1/7, 0, 0)", "equivalent_wavevectors": 6, "frequency_cm-1": 18, "speed_km_per_s": 2.0, "lifetime_ps": 15, "percent_of_heat": 2.5}], "heat_capacity_weighted_anharmonic_linewidth_percent_of_frequency": 5.7, "that_linewidth_without_four_phonon_scattering_percent": 3.7, "cubic_forces_at_classical_thermal_displacements_percent_of_harmonic": 24, "four_phonon_percent_of_heat_carrying_phonons_scattering": 13, "tunnelling_percent_of_conductivity": 21}, "structure": {"cell": {"a": 6.259, "c": 30.426}, "sites": [["Cs", "6c", 0, 0, 0.1277], ["Cs", "6c", 0, 0, 0.2823], ["Na", "6c", 0, 0, 0.4034], ["Fe", "3a", 0, 0, 0], ["Fe", "3b", 0, 0, 0.5], ["F", "18h", 0.1433, 0.8567, 0.4614], ["F", "18h", 0.1483, 0.8517, 0.0365]], "relaxed_in": "r²SCAN+U (U = 2.5 eV on Fe)", "starting_structure": "a measured one from the Crystallography Open Database"}, "ground_state": {"method": "r²SCAN+U", "program": "dft", "energy_above_hull_meV_per_atom": 0, "magnetic_order": "ferrimagnetic", "kind_of_order_is_decided_in_this_method": false}, "notes_on_the_results": {"notes": ["The conductivity would be 14% higher without four-phonon scattering, and unchanged in the relaxation-time approximation.", "Our own correction for the longest sound waves, which phono3py's mesh samples poorly, gives 11% of the conductivity.", "The grains' walls are taken to scatter every phonon. The conductivity in grains includes 0.23 W/(m K) of tunnelling, which was calculated again with the walls' scattering added to the modes' widths. The values by axis within one grain include tunnelling.", "Tunnelling isn't calculated again for the mean values without four-phonon scattering and with one isotope of each element, but is held at 0.23 W/(m K).", "By the fitted force constants, the lowest optical mode at Γ is 55 cm⁻¹, moving the atoms mostly perpendicular to c, with 74% of its kinetic energy on Cs (40% on Cs1 and 34% on Cs2) and 15% on F; and the lowest mode of the waves that double the cell, at q = (0, 0, 3/2), is 32 cm⁻¹, moving the atoms mostly perpendicular to c, with 60% of its kinetic energy on Cs (55% on Cs2), 23% on F (21% on F2) and 11% on Fe (11% on Fe1). Under 40 cm⁻¹ the fit can be off by tens of cm⁻¹, and can hide a weak instability. A mode can be low because its atoms are heavy, so these shares needn't show which atom is held most loosely.", "At 300 K its phonons are strongly damped. Heat then also shifts their frequencies, which is left out, and can change the value by a third or more.", "A separate calculation of its harmonic spectrum, by frozen waves, found no imaginary mode at its own wavevectors.", "The remaining notes are on the crystal's structure and ground state.", "The magnetic order is undecided, since the lowest states are too close to rank with confidence. Its opposed Fe moments are equal, as in an antiferromagnet, and it counts as ferrimagnetic only because no symmetry relates their sites."]}, "run_times": {"this_property": ["Drawing of randomly displaced supercells: 2 s on 4 vCPUs (AMD EPYC).", "r²SCAN+U single point, 74 runs (spin-polarised): from 12 s (80 atoms, 2 k-points) to 37 s (100 atoms, 4 k-points) on 16 vCPUs (AMD EPYC), summing to 28 min.", "PBEsol+U single point, 2 runs (20 atoms, spin-polarised): 10 s (32 k-points) and 16 s (108 k-points) on 4 vCPUs (AMD EPYC).", "PBEsol+U relaxation (20 atoms, 32 k-points, spin-polarised, 5 steps): 9 s on 16 vCPUs (Intel Xeon).", "PBEsol+U single point with band energies, 2 runs (20 atoms, 108 k-points, spin-polarised): 15 s (bands at 40 k-points) and 19 s (bands at 46 k-points) on 16 vCPUs (AMD EPYC).", "PBEsol+U DFPT permittivity and Born charges with their ground state (20 atoms, 32 k-points, further k-points of its own for the field's response, spin-polarised): 35 s on 16 vCPUs (AMD EPYC).", "phono3py and FourPhonon, phonon Boltzmann transport with three-phonon scattering and randomly sampled four-phonon processes, after a fit of force constants to given forces (20 atoms, 441 three-phonon q-points): 7.2 min on 16 vCPUs (AMD EPYC).", "Together these used 9.6 vCPU-hours."]}}